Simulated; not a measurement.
{"formula": "Sr2V(PO4)3", "space_group": "C2/c", "property": "relaxed structure and formation energy", "method": {"name": "r²SCAN", "program": "dft", "known_error": "On oxides and halides in our tests, it missed measured formation enthalpies by 0.07 eV per atom and volumes by 1% on average. Its competing phases and elements may have used any of our builds. Put on one zero, their energies agreed within 0.13 meV per atom in nine of ten, but about one magnetic run in fifty ended in another state."}, "notes": ["A learned potential took the relaxation's first steps, and DFT finished it. No distortion of lower symmetry was looked for, except any that an order of spins or orbitals brings, so the crystal may be unstable against one.", "The hull is built from a list of measured and predicted phases of these elements, in the same method. Most of those were relaxed by a learned potential and then loosely by DFT, which in a few left the potential's cell as it was.", "In our tests the cohesive energies of 22 transition metals missed by 0.4 eV per atom on average, and a compound carries its elements' errors in proportion.", "A label such as P1 counts that element's sites, in the structure's order.", "Our list of phases has no other structure of this formula, so none was compared.", "The gap in r²SCAN is typically 20 to 30% too narrow, by our tests."], "structure": {"cell": {"a": 10.879, "b": 12.17, "c": 8.994, "beta": 127.13}, "sites": [["Sr", "8f", 0.1422, 0.2957, 0.1768], ["V", "4a", 0, 0, 0], ["P", "4e", 0, 0.7984, 0.25], ["P", "8f", 0.2413, 0.4401, 0.554], ["O", "8f", 0.0296, 0.1206, 0.9061], ["O", "8f", 0.1186, 0.0763, 0.2323], ["O", "8f", 0.1395, 0.2656, 0.8113], ["O", "8f", 0.143, 0.3364, 0.4808], ["O", "8f", 0.1622, 0.4548, 0.0303], ["O", "8f", 0.1801, 0.0626, 0.549]], "relaxed_in": "r²SCAN", "before_relaxation": {"source": "a calculated one from the Alexandria database", "space_group": "C2/c", "cell": {"a": 10.99, "b": 12.382, "c": 9.118, "beta": 126.91}, "sites": [["Sr", "8f", 0.1439, 0.2981, 0.1784], ["V", "4a", 0, 0, 0], ["P", "4e", 0, 0.7996, 0.25], ["P", "8f", 0.241, 0.4401, 0.5562], ["O", "8f", 0.0274, 0.1207, 0.9043], ["O", "8f", 0.1208, 0.0783, 0.2321], ["O", "8f", 0.1396, 0.2639, 0.8131], ["O", "8f", 0.1416, 0.338, 0.4801], ["O", "8f", 0.1632, 0.4555, 0.0337], ["O", "8f", 0.18, 0.0623, 0.546]]}}, "values": {"formation_energy_eV_per_atom": -2.694, "energy_above_hull_meV_per_atom": 100, "cohesive_energy_eV_per_atom": 5.61, "band_gap_eV": 1.24, "gap_is_direct": false, "least_direct_gap_eV": 1.28, "density_g_per_cm3": 3.58, "volume_Å3_per_atom": 13.18, "magnetic_order": "none", "dimensions_of_bonding": 3, "is_polar": false, "nearest_neighbours_Å": {"P–O": 1.48, "V–O": 1.82, "Sr–O": 2.43}, "neighbours": {"Sr": "8 O at 2.43 to 2.97 Å [1 more O at 3.29 Å]", "V": "6 O (2 at 1.82, 2 at 1.89 and 2 at 1.91 Å) [VO₆ octahedron, angles 86 to 94°]", "P1 and P2": "4 O at 1.48 to 1.60 Å", "O1, O2 and O6": "1 P at 1.58 to 1.60 Å, 1 V at 1.82 to 1.91 Å (P–O–V 134 to 157°) and 1 Sr at 2.65 to 2.89 Å", "O3 and O5": "1 P at 1.48 Å and 1 Sr at 2.43 Å", "O4": "1 P at 1.52 Å and 3 Sr (1 at 2.56, 1 at 2.77 and 1 at 2.97 Å)"}, "shortest_distances_of_other_pairs_Å": {"Sr–V": 3.86}, "lowest_mixture_of_other_formulas": [{"formula": "Sr2P2O7", "space_group": "Pnma", "share_of_atoms": 0.611, "formation_energy_eV_per_atom": -3.023, "structure_is_from": "the Materials Project"}, {"formula": "VO(PO4)", "space_group": "P4/n", "share_of_atoms": 0.389, "formation_energy_eV_per_atom": -2.433, "structure_is_from": "the Materials Project"}], "energy_above_that_mixture_meV_per_atom": 100}, "notes_on_the_results": {"notes": ["Through its 8 O, Sr shares edges with 2 Sr, 1 V and 2 P, and corners with 2 Sr, 1 V and 4 P. Through its 6 O, V shares edges with 2 Sr, and corners with 2 Sr and 6 P. Through its 4 O, P1 shares corners with 4 Sr and 2 V. Through its 4 O, P2 shares edges with 2 Sr, and corners with 2 Sr and 2 V.", "The formation energy is relative to fcc Sr (ferromagnetic in r²SCAN, unlike the real metal; the moments lower that metal by about 8 meV per Sr atom), bcc V, black P (measured enthalpies usually start from red P or else from white P, which lies higher) and O₂ molecules.", "The relaxed crystal is itself among the listed phases, one from the Materials Project, and the Materials Project or the COD lists a sample in its space group.", "No moments survive from a start with parallel spins.", "The band gap is indirect, from a point near k = (0.73, 0, −0.47) to Γ. The least direct gap lies at the zone-boundary point k = (0, 1, 0). Here k is in the reciprocal axes of the conventional cell."]}, "run_times": {"relaxation_and_ground_state": ["The learned potential PET-OMat, first guess at the structure, which DFT may not use (36 atoms): 11 s on 4 vCPUs (AMD EPYC).", "r²SCAN single point, 2 runs (36 atoms): 11 s (3×3×3 k-mesh, spin-polarised) and 15 s (84 k-points) on 16 vCPUs (AMD EPYC).", "r²SCAN relaxation (36 atoms, 3×3×3 k-mesh, 7 steps): 16 s on 16 vCPUs (AMD EPYC).", "r²SCAN single point with band energies, 2 runs (36 atoms, 3×3×3 k-mesh): 19 s (bands at 40 k-points) and 23 s (bands at 74 k-points) on 16 vCPUs (AMD EPYC).", "Together these used 23 vCPU-minutes."]}}